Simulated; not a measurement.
{"formula": "ZrSnF6", "space_group": "P2/c", "property": "Mössbauer parameters", "of": {"nucleus": "119Sn"}, "method": {"name": "r²SCAN+rVV10", "program": "dft", "known_error": "In our tests its isomer shifts missed 27 measured ones by 0.12 mm/s on average, and its splittings were typically a quarter off, and too large for tin(II)."}, "notes": ["The parameters are for atoms at rest. The splitting has the sign of eQVzz, for the excited nucleus's tabulated quadrupole moment Q of −132 mb (Stone, IAEA, INDC(NDS)-0833, 2021).", "The isomer shift is against CaSnO₃ or SnO₂, from the density at the nucleus by a straight line that is fitted to measured shifts. How well it ranks similar crystals hasn't been tested.", "Spin–orbit coupling is left out, which can move the gradients at and beside Sn. In our tests it moved some heavy elements' by next to nothing, and Bi's in Bi₂Se₃ by over half.", "The remaining notes are on the crystal's structure and ground state.", "The gap of a halide in r²SCAN+rVV10 is typically 25 to 35% too narrow, by our tests."], "caution": "The crystal's structure or ground state is in some doubt; see the notes after the results.", "values": {"sites": {"Sn": {"isomer_shift_mm_per_s": 4.17, "quadrupole_splitting_mm_per_s": 0.98, "Vzz_1e21_V_per_m2": -11.7, "asymmetry": 0.27, "Vzz_axis": "along b"}}}, "structure": {"cell": {"a": 6.614, "b": 5.127, "c": 7.319, "beta": 120.01}, "sites": [["Zr", "2e", 0, 0.0201, 0.25], ["Sn", "2f", 0.5, 0.5294, 0.25], ["F", "4g", 0.1074, 0.1955, 0.0262], ["F", "4g", 0.2351, 0.3075, 0.4157], ["F", "4g", 0.3083, 0.1689, 0.8099]], "relaxed_in": "r²SCAN+rVV10", "starting_structure": "a measured one from the Crystallography Open Database"}, "ground_state": {"method": "r²SCAN+rVV10", "program": "dft", "energy_above_hull_meV_per_atom": 0, "magnetic_order": "none"}, "notes_on_the_results": {"notes": ["By Löwdin's projections, Sn's valence shell holds 1.84 s and 0.98 p electrons, of which the p orbital along the axis of Vzz holds 0.39 electrons, and the two across it 0.30 each on average. These counts move charge from anions to cations, so they compare only between sites with like neighbours, and to about 0.03 electron. So small an imbalance says little about the gradient. In a few test crystals an s electron was worth about +3.6 mm/s of shift, and a p electron −0.4.", "The remaining notes are on the crystal's structure and ground state.", "Only estimates put some other structures of this formula higher, so one may still be lower. They rest partly on a stored DFT result in the DFT code's r²SCAN, shifted by a fit to the scale of the DFT code's r²SCAN+rVV10, and partly on a structure that a learned potential relaxed, and DFT didn't."]}, "run_times": {"this_property": ["r²SCAN+rVV10 single point with electric field gradients (16 atoms, 180 k-points): 6 s on 16 vCPUs (AMD EPYC).", "r²SCAN+rVV10 single point (16 atoms, 180 k-points): 9 s on 16 vCPUs (AMD EPYC).", "Together these used 4.0 vCPU-minutes."]}}